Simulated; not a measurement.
{"formula": "K2CuPu3O12", "space_group": "C2/m", "property": "relaxed structure and formation energy", "method": {"name": "r²SCAN", "program": "dft", "known_error": "On compounds of Pa to Cm in our tests, with or without rVV10, it missed over 50 measured formation enthalpies by 0.07 to 0.08 eV per atom and 147 volumes by 2.2% on average."}, "notes": ["The values with spin–orbit coupling rest on a further run, with no atom moved and the spins started along c. All the others leave it out. With Pa to Cm we haven't tested the coupling's effect on the formation energy against measurement, and it can differ much between functionals and between programs.", "The hull is built from a list of measured and predicted phases of these elements, in the same method. Most of those were relaxed by a learned potential and then loosely by DFT, which in a few left the potential's cell as it was.", "In our tests the cohesive energies of 22 transition metals missed by 0.4 eV per atom on average, and a compound carries its elements' errors in proportion.", "In our tests the cohesive energies of Th to Cm missed by up to 1 eV per atom.", "The density takes Pu's mass number as 244.", "A label such as Pu1 counts that element's sites, in the structure's order.", "The formation energy is relative to bcc K, fcc Cu, distorted δ-Pu (not its usual form, antiferromagnetic in r²SCAN, unlike the real metal) and O₂ molecules.", "Our list of phases has no other structure of this formula, so none was compared.", "A partly filled 5f shell has several states in r²SCAN, and a calculation can end in one that is up to 0.1 eV per atom above the lowest, with another gap and another ranking of the magnetic orders. An order of the 5f electrons can distort a crystal far more here than it really does: in our tests it strained a cubic one by 3.5%.", "The moments on plutonium are the spins alone, without the orbital moment, which opposes the spin and is usually as large or larger. The real moments on plutonium, and their order, may be quite different, or they may vanish.", "Plutonium has no stable isotope, so this crystal is radioactive.", "Its gap is called direct or indirect in the zone of the magnetic cell, which is twice as large as the crystal's primitive cell and folds its bands. r²SCAN puts the filled 5f levels of plutonium too high and the empty ones too low, so the real gap may be much wider than r²SCAN's, as it was by 1.5 to 2 eV in our tests of three dioxides.", "r²SCAN can choose the wrong magnetic order, or give one to a crystal that really has none."], "caution": "Some of these results are doubtful; see the notes after them.", "structure": {"cell": {"a": 11.286, "b": 7.779, "c": 7.68, "beta": 119.72}, "sites": [["K", "4i", 0.4149, 0, 0.7076], ["Cu", "2a", 0, 0, 0], ["Pu", "2c", 0, 0, 0.5], ["Pu", "4e", 0.25, 0.25, 0], ["O", "4i", 0.1465, 0, 0.4739], ["O", "4i", 0.3203, 0, 0.9963], ["O", "8j", 0.0934, 0.2151, 0.7284], ["O", "8j", 0.138, 0.1719, 0.1075]], "relaxed_in": "r²SCAN", "before_relaxation": {"source": "a calculated one from the Alexandria database", "space_group": "R-3m", "cell": {"a": 7.845, "c": 17.386}, "sites": [["K", "6c", 0, 0, 0.3735], ["Cu", "3a", 0, 0, 0], ["Pu", "9d", 0.5, 0, 0.5], ["O", "18h", 0.1293, 0.8707, 0.9372], ["O", "18h", 0.1301, 0.8699, 0.1915]]}}, "values": {"formation_energy_eV_per_atom": -2.223, "energy_above_hull_meV_per_atom": 76, "cohesive_energy_eV_per_atom": 4.97, "band_gap_eV": 0.84, "gap_is_direct": false, "least_direct_gap_eV": 1.01, "density_g_per_cm3": 6.05, "volume_Å3_per_atom": 16.27, "magnetic_order": "antiferromagnetic", "kind_of_order_is_decided_in_this_method": false, "net_moment_μB_per_formula_unit": 0.0, "formation_energy_with_spin_orbit_eV_per_atom": -2.309, "band_gap_with_spin_orbit_eV": 0.76, "dimensions_of_bonding": 3, "is_polar": false, "nearest_neighbours_Å": {"Pu–O": 1.76, "Cu–O": 1.9, "K–O": 2.65}, "neighbours": {"K": "7 O at 2.65 to 3.12 Å", "Cu": "4 O at 1.90 Å [CuO₄ square]", "Pu1": "6 O (2 at 1.76 and 4 at 2.27 Å, the nearest two 180° apart) [PuO₆ octahedron, uneven bonds, angles 85 to 95°]", "Pu2": "6 O (2 at 1.92, 2 at 1.97 and 2 at 2.11 Å) [PuO₆ octahedron]", "O1": "1 Pu at 1.76 Å and 1 K at 2.65 Å", "O2": "2 Pu at 2.11 Å (135° apart) and 2 K at 2.71 and 2.90 Å", "O3": "2 Pu at 1.97 and 2.27 Å (138° apart) and 1 K at 2.95 Å", "O4": "1 Cu at 1.90 Å, 1 Pu at 1.92 Å and 1 K at 3.12 Å"}, "shortest_distances_of_other_pairs_Å": {"Cu–Pu": 3.43, "K–Pu": 3.84, "Pu–Pu": 3.89, "K–K": 3.91}, "lowest_mixture_of_other_formulas": [{"formula": "K2Pu2O7", "space_group": "P-1", "share_of_atoms": 0.611, "formation_energy_eV_per_atom": -2.639, "structure_is_by_analogy": true}, {"formula": "PuO2", "space_group": "Fm-3m", "share_of_atoms": 0.167, "formation_energy_eV_per_atom": -3.581, "structure_is_from": "the Materials Project"}, {"formula": "Cu3O4", "space_group": "P2_1/c", "share_of_atoms": 0.13, "formation_energy_eV_per_atom": -0.668, "structure_is_by_analogy": true}, {"formula": "O2", "space_group": "C2/m", "share_of_atoms": 0.093, "formation_energy_eV_per_atom": -0.028, "structure_is_from": "the Materials Project"}], "energy_above_that_mixture_meV_per_atom": 76}, "notes_on_the_results": {"notes": ["DFT reaches this structure both by itself and after a learned potential has taken the relaxation's first steps. No distortion of lower symmetry was looked for, except any that an order of spins or orbitals brings, so the crystal may be unstable against one.", "The crystal's relaxation began in space group R-3m with 18 atoms in the primitive cell, and didn't keep that symmetry.", "Through its 4 O, Cu shares corners with 4 Pu. Through its 6 O, Pu1 shares corners with 4 Pu (Pu–O–Pu 138°). Through its 6 O, Pu2 shares corners with 2 Cu and 4 Pu (Pu–O–Pu 135 to 138°). That count leaves out K.", "The magnetic order is undecided, since the runs disagree on how the lowest states rank.", "Against the structure on which the magnetic orders were first compared, the lowest one's relaxation strains the crystal by up to 7.5% and shifts atoms by up to 0.74 Å."]}, "run_times": {"relaxation_and_ground_state": ["The learned potential PET-OMat, first guess at the structure, which DFT may not use (18 atoms): 16 s on 4 vCPUs (Intel Xeon).", "r²SCAN single point, 7 runs (18 atoms): from 28 s (98 k-points, light settings) to 95 s (98 k-points, spin-polarised, light settings) on 4 vCPUs (Intel Xeon), summing to 8.2 min.", "r²SCAN single point, 33 runs (spin-polarised): from 10 s (18 atoms, 128 k-points, light settings) to 7.3 min (36 atoms, 64 k-points, light settings) on 16 vCPUs, summing to 68 min.", "r²SCAN relaxation, 10 runs (spin-polarised): from 33 s (18 atoms, 4×4×4 k-mesh, 6 steps) to 40 min (36 atoms, 75 k-points, 24 steps) on 16 vCPUs, summing to 2.3 h.", "r²SCAN single point with band energies, 3 runs (36 atoms, spin-polarised): from 3.0 min (24 k-points, bands at 10 k-points) to 8.1 min (72 k-points, bands at 73 k-points) on 16 vCPUs (Intel Xeon), summing to 16 min.", "r²SCAN+SOC single point with band energies (36 atoms, 24 k-points, bands at 10 k-points): 20 min on 16 vCPUs (Intel Xeon).", "Together these used 65 vCPU-hours."]}}